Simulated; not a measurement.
{"formula": "KAuPaTe4", "space_group": "P2_1/m", "property": "Bader charges", "method": {"name": "r²SCAN+rVV10, with Bader's analysis of the density", "program": "our DFT code", "known_error": "In our tests on over 100 crystals, our DFT code's and VASP's mean charges of an element differed by 0.01 e in the median, and by about 0.3 e at most, in perchlorates, where our DFT code's match a calculation with all the electrons."}, "notes": ["Sites are numbered by element in the order of the structure's list, and are given only where an element's atoms differ by 0.05 e or more.", "A Bader charge is not an oxidation state: in a salt it's usually smaller, and in an alloy it also counts how the atoms share the space.", "Our own script averages the atoms' charges, and gives any maximum of the density on a bond between two like atoms of a non-metal or metalloid to those atoms.", "Electrons between the atoms, as in an electride, count as an atom's unless the density has a maximum there.", "The values leave out spin–orbit coupling.", "The remaining notes are on the crystal's structure and ground state.", "Few compounds of Pa have been made, so a missing competing phase is likelier than usual.", "DFT can miss strong correlation in the 5f bands of protactinium, so the real states at the Fermi level may be quite different."], "structure": {"cell": {"a": 7.613, "b": 6.279, "c": 9.843, "beta": 111.96}, "sites": [["K", "2e", 0.2038, 0.25, 0.0561], ["Au", "2e", 0.7291, 0.25, 0.6946], ["Pa", "2e", 0.2794, 0.25, 0.5652], ["Te", "2e", 0.5539, 0.25, 0.8793], ["Te", "2e", 0.5608, 0.25, 0.3994], ["Te", "4f", 0.0364, 0.5086, 0.7063]], "relaxed_in": "r²SCAN+rVV10", "starting_structure": "a calculated one from the Alexandria database"}, "values": {"mean_charges_e": {"K": 0.81, "Au": -0.42, "Pa": 1.87, "Te": -0.56}, "charges_of_unlike_sites_e": {"Te1": -0.57, "Te2": -0.65, "Te3": -0.52}, "mean_basin_volumes_Å3": {"K": 22.1, "Au": 25.3, "Pa": 22.0, "Te": 37.2}}, "ground_state": {"method": "r²SCAN+rVV10", "program": "our DFT code", "energy_above_hull_meV_per_atom": 39, "magnetic_order": "none"}, "notes_on_the_results": {"notes": ["The remaining notes are on the crystal's structure and ground state.", "Spin–orbit coupling takes the ground state's density of states at the Fermi level from 0.22 to 0.38 per eV per atom."]}, "run_times": {"this_property": ["Our DFT code, r²SCAN+rVV10 single point with Bader charges (14 atoms, 216 k-points): 56 s on 16 vCPUs (Intel Xeon)."]}}